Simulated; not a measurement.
{"what": "The passage of one Ti atom through monolayer 1H-MoSe₂ with O in place of one Se of the upper face.", "series": ["Metals through monolayer 1H-MoSe₂ with O in place of one Se of the upper face (the metal changes)", "Ti through openings in monolayer 1H-MoSe₂ (the opening changes)", "Ti through sheets with O in place of one chalcogen of the upper face (the sheet changes)"], "method": "Plane-wave PAW DFT in our DFT code, with a smooth cutoff about 540 eV, Gaussian smearing of 0.01 eV, a dipole correction and a search for lower electronic states at each minimum and top. Structures, and every value that names no other method, are from r²SCAN+rVV10 on Γ alone, at its own lattice constant. The values of HSE06+rVV10, rev-vdW-DF2, RPBE are single points at those structures, and not their own minima or saddles. HSE06's rVV10 has our DFT code's own fitted damping. RPBE has no dispersion. Each value under energies includes the change that r²SCAN+rVV10 gave on a Γ-centred 3×3 k-mesh. The periodic cell is neutral, with one guest, and the sheet free-standing, with no substrate, metal film or field. Energies are static, with no zero-point or thermal terms, and with collinear spin and no spin–orbit coupling.", "search": "The learned potential PET-MAD-S 1.6 proposed the structures: it dropped the atom on up to ten spots of each face (or of one, where they're alike) and put it at 16 random places in the sheet, all within 2.5 Å of the defect's middle, and relaxed 14 ways through, of which 3 had their minima relaxed in DFT. The minima and tops given here were then relaxed in r²SCAN+rVV10, with every atom free and the cell fixed, the tops by a climbing elastic band. The atom was also dropped into the widest channel in r²SCAN+rVV10 itself. The path is the lowest over all those hops, which may be joined through copies by symmetry. Hops that looked far lower than the highest weren't climbed. No path was tried on which the atom stays behind in place of one of the sheet's, so a lower route may exist.", "lab_check": "The barriers are unchecked, as we found no measured one for a metal's passage through a known opening. Against related measurements, mostly on supported sheets or bulk crystals, r²SCAN+rVV10 missed two of our marks. Taking a top under the free atom's energy plus 0.3 eV as passable, it gave 4 of 5 reported outcomes (3 of them inferred with DFT's help), but not the only one that was blocked, Au at bilayer silica. For K on graphene it gave a binding 46% (0.46 eV) stronger, and a height just over 7% lower, than those on graphite, against marks of 25% and 7%. It met our marks on 6 bond lengths in graphene's holes (1.2% off on average; 4 are EXAFS fits of N-doped carbon powders) and on adatoms' sites and magnetism (5 of 6 right, but not Co's site).", "known_errors": "The search can miss a lower path or minimum. A second one, with other random starts and twice the effort, moved 5 of 58 random cases' barriers by over 0.1 eV: one down by 0.4 eV (53%), and four up by 8 to 14%. Another learned potential led DFT to a barrier over 0.1 eV lower in 2 of 27 (by 4 to 5%), and to such a deeper minimum in 1 of 28 (by 7% of its binding). Cells about twice as large moved 10 barriers by 0.05 eV on average (1.5% of their mean, but 45% of the smallest), and their binding energies by up to 7%, though the cases that depend most on the k-mesh weren't among them. In 4 cases VASP, on the same structures, differed by up to 0.02 eV in the barrier (at most 8%) and up to 0.13 eV in the binding energy (29% of that one).", "definitions": "A minimum counts if the guest has pulled none of the sheet's atoms from its place and lies within 3.3 Å of the defect's axis, or else only where no other was found. A landing is the lowest such one that an atom dropped from that side relaxed into, which can lie within the sheet, or at which the proposed paths stopped at over 2.2 Å from the middle on that side, if the way from there has the same top. A barrier is the path's top over that landing, so it leaves out the energy to get away again afterwards. The binding energy is the free atom's and the empty sheet's, less that of the deepest minimum that counts, which needn't lie on the path. A height is over the sheet's middle plane, as that lies about the atom. The solid metal is hcp Ti.", "empty_sheet": {"cell": "Mo27Se53O1", "unstrained_lattice_constant_A": 3.304, "faces_are_alike": false, "widest_straight_channel_radius_to_the_nuclei_A": 1.83, "cell_moment_muB": {"r²SCAN+rVV10": 0.0, "HSE06+rVV10": 0.0, "rev-vdW-DF2": 0.0, "RPBE": 0.0}, "highest_filled_and_lowest_empty_level_from_the_upper_vacuum_eV": {"r²SCAN+rVV10": [-5.63, -4.09], "HSE06+rVV10": [-5.86, -3.95]}, "about": "This is the lowest form that was found from starts near the plain cut. One whose atoms have hopped to other sites could be lower.", "largest_move_as_the_opening_relaxed_A": 0.25}, "free_atom_moment_muB": {"r²SCAN+rVV10": 4.0, "HSE06+rVV10": 2.0, "rev-vdW-DF2": 3.47, "RPBE": 3.67}, "outcome": "On the way from below the atom meets a trap, out of which it has to climb about 1.3 eV in r²SCAN+rVV10, more than the barrier from that side. In r²SCAN+rVV10 the cell's moment is 2 μB at the upper landing and 0 at the top, so the barrier assumes that the spin changes freely on the way.", "energies": {"barrier_from_above_eV": {"r²SCAN+rVV10": 1.28, "HSE06+rVV10": 1.04, "rev-vdW-DF2": 1.14, "RPBE": 1.23}, "barrier_from_below_eV": {"r²SCAN+rVV10": 0.4, "HSE06+rVV10": 0.17, "rev-vdW-DF2": 0.15, "RPBE": 0.42}, "binding_energy_eV": {"r²SCAN+rVV10": 3.3, "HSE06+rVV10": 3.32, "rev-vdW-DF2": 3.65, "RPBE": 2.84}, "top_over_the_free_atom_eV": {"r²SCAN+rVV10": -1.62, "HSE06+rVV10": -1.73, "rev-vdW-DF2": -2.06, "RPBE": -1.23}, "top_over_the_deepest_minimum_eV": {"r²SCAN+rVV10": 1.68, "HSE06+rVV10": 1.6, "rev-vdW-DF2": 1.58, "RPBE": 1.61}, "deepest_minimum_over_the_solid_metal_eV": {"r²SCAN+rVV10": 1.57}, "top_over_the_solid_metal_eV": {"r²SCAN+rVV10": 3.25}, "deepest_minimum_over_an_adatom_on_the_perfect_sheet_eV": {"r²SCAN+rVV10": -1.32, "HSE06+rVV10": -1.46, "rev-vdW-DF2": -1.48, "RPBE": -1.25}, "top_over_an_adatom_on_the_perfect_sheet_eV": {"r²SCAN+rVV10": 0.36, "HSE06+rVV10": 0.13, "rev-vdW-DF2": 0.11, "RPBE": 0.36}}, "agreement": {"barrier_from_above": "The 4 functionals span 0.24 eV (19% of r²SCAN+rVV10's value), and agree on the sign.", "binding_energy": "The 4 functionals span 0.81 eV (25% of r²SCAN+rVV10's value), and agree on the sign.", "top_over_the_free_atom": "The 4 functionals span 0.83 eV (51% of r²SCAN+rVV10's value), and agree on the sign."}, "rates": {"about": "log₁₀ of the passages a second of an atom at the upper landing, by Arrhenius's law with an assumed, and not calculated, attempt frequency of 10¹³ per second. It leaves out getting away on the far side, and the atom's leaving by easier ways.", "at_100_C": {"r²SCAN+rVV10": -4.3, "HSE06+rVV10": -1.0, "rev-vdW-DF2": -2.4, "RPBE": -3.6, "spread_in_decades": 3.2}, "at_400_C": {"r²SCAN+rVV10": 3.4, "HSE06+rVV10": 5.2, "rev-vdW-DF2": 4.5, "RPBE": 3.8, "spread_in_decades": 1.8}}, "landing_from_above": {"height_A": 2.28, "nearest_neighbours_A": {"O": [1.98], "Se": [2.38, 2.61, 2.85], "Mo": [2.65, 3.19]}, "guest_hirshfeld_moment_muB": 1.29, "guest_bader_charge_e": 1.35, "sheet_bonds_opened": ["Mo–Se from 2.54 to 3.43 Å"], "largest_move_of_a_sheet_atom_A": 0.71, "cell_moment_muB": {"r²SCAN+rVV10": 2.0, "HSE06+rVV10": 2.0, "rev-vdW-DF2": 2.0, "RPBE": 2.0}, "highest_filled_and_lowest_empty_level_from_the_upper_vacuum_eV": {"r²SCAN+rVV10": [-4.28, -3.92], "HSE06+rVV10": [-4.57, -3.8]}}, "landing_from_below": {"height_A": -3.14, "nearest_neighbours_A": {"Se": [2.46, 2.47, 2.48], "Mo": [3.13]}, "guest_hirshfeld_moment_muB": 2.15, "guest_bader_charge_e": 1.11, "largest_move_of_a_sheet_atom_A": 0.21, "cell_moment_muB": {"r²SCAN+rVV10": 4.0, "HSE06+rVV10": 4.0, "rev-vdW-DF2": 4.0, "RPBE": 4.0}, "highest_filled_and_lowest_empty_level_from_the_upper_vacuum_eV": {"r²SCAN+rVV10": [-4.46, -4.17], "HSE06+rVV10": [-4.63, -3.98]}}, "deepest_minimum": {"height_A": 2.04, "nearest_neighbours_A": {"O": [1.78], "Mo": [2.53, 3.29, 3.3], "Se": [2.53, 2.57]}, "guest_hirshfeld_moment_muB": 0.9, "guest_bader_charge_e": 1.42, "sheet_bonds_opened": ["Mo–O from 2.06 to 3.21 Å"], "largest_move_of_a_sheet_atom_A": 0.75, "cell_moment_muB": {"r²SCAN+rVV10": 2.0, "HSE06+rVV10": 2.0, "rev-vdW-DF2": 2.0, "RPBE": 2.0}, "highest_filled_and_lowest_empty_level_from_the_upper_vacuum_eV": {"r²SCAN+rVV10": [-4.29, -3.92], "HSE06+rVV10": [-4.49, -3.74]}}, "top_of_the_path": {"height_A": -0.77, "nearest_neighbours_A": {"Se": [2.31, 2.44, 2.56, 2.59], "Mo": [2.47, 2.9, 2.92]}, "guest_hirshfeld_moment_muB": 0.0, "guest_bader_charge_e": 1.41, "sheet_bonds_opened": ["Mo–Se from 2.54 to 3.44 Å", "Mo–Se from 2.52 to 4.76 Å"], "sheet_bonds_made": ["Mo–Se from 4.05 to 2.74 Å", "Mo–Se from 4.08 to 2.69 Å"], "largest_move_of_a_sheet_atom_A": 1.44, "cell_moment_muB": {"r²SCAN+rVV10": 0.0, "HSE06+rVV10": 0.0, "rev-vdW-DF2": 0.0, "RPBE": 0.0}, "highest_filled_and_lowest_empty_level_from_the_upper_vacuum_eV": {"r²SCAN+rVV10": [-5.14, -4.44], "HSE06+rVV10": [-5.5, -4.28]}, "energy_of_bending_the_sheet_alone_eV": 5.62}, "path": {"about": "From above to below, in r²SCAN+rVV10, without the finer mesh. Energies count from the landing from above, and the images' include the smearing's entropy.", "steps": [{"minimum_eV": 0.0, "height_A": 2.28, "nearest_neighbours_A": {"O": [1.98], "Se": [2.38, 2.61, 2.85], "Mo": [2.65, 3.19]}}, {"hop": "climbed", "top_eV": 0.39, "images_height_A": [2.28, 2.16, 1.77, 1.46, 1.15], "images_eV": [0.0, 0.06, 0.33, 0.39, 0.25], "images_cell_moment_muB": [2.0, 0.0, 0.0, 0.0, 0.0]}, {"minimum_eV": 0.25, "height_A": 1.15, "nearest_neighbours_A": {"O": [1.95], "Se": [2.38, 2.58, 2.7, 2.7], "Mo": [2.55, 2.72, 3.0]}}, {"hop": "climbed", "top_eV": 0.89, "images_height_A": [1.15, 1.04, 0.59, 0.27, 0.06], "images_eV": [0.25, 0.52, 0.89, 0.72, 0.74], "images_cell_moment_muB": [0.0, 0.0, 0.0, 0.0, 0.0]}, {"minimum_eV": 0.74, "height_A": 0.06, "nearest_neighbours_A": {"O": [2.16], "Se": [2.45, 2.46, 2.69, 2.75, 2.82], "Mo": [2.52, 2.58, 2.61]}}, {"hop": "climbed", "top_eV": 1.25, "images_height_A": [0.06, 0.15, -0.19, -0.77, -1.05], "images_eV": [0.74, 0.71, 0.82, 1.25, 0.65], "images_cell_moment_muB": [0.0, 0.0, 0.0, 0.0, 0.0]}, {"minimum_eV": 0.65, "height_A": -1.05, "nearest_neighbours_A": {"Se": [2.32, 2.45, 2.51, 2.56], "Mo": [2.45, 2.77, 3.15, 3.29]}}, {"hop": "climbed", "top_eV": 1.09, "images_height_A": [-1.05, -1.15, -1.48, -1.73, -1.76], "images_eV": [0.65, 0.79, 1.09, 0.79, 0.67], "images_cell_moment_muB": [0, 0, 0, 0, 0]}, {"minimum_eV": 0.67, "height_A": -1.76, "nearest_neighbours_A": {"Mo": [2.34, 3.01, 3.06], "Se": [2.37, 2.37, 2.58, 2.76]}}, {"hop": "climbed", "top_eV": 1.13, "images_height_A": [-1.76, -1.83, -1.86, -2.05, -2.14, -2.2], "images_eV": [0.67, 1.14, 0.75, 0.2, -0.01, -0.05], "images_cell_moment_muB": [0, 0, 0, 0, 0, 0]}, {"minimum_eV": -0.05, "height_A": -2.2, "nearest_neighbours_A": {"Se": [2.24, 2.6, 2.6], "Mo": [2.7, 2.7, 3.3]}}, {"hop": "climbed", "top_eV": 1.22, "images_height_A": [-2.2, -2.27, -2.29, -2.31, -2.48, -2.42, -2.67, -3.14], "images_eV": [-0.05, 0.12, 0.28, 0.31, 0.97, 1.22, 1.08, 0.89], "images_cell_moment_muB": [0.0, 0.0, 0.0, 0.0, 2.0, 2.0, 2.0, 4.0]}, {"minimum_eV": 0.89, "height_A": -3.14, "nearest_neighbours_A": {"Se": [2.46, 2.47, 2.48], "Mo": [3.13]}}], "crosses_this_far_from_the_axis_A": 1.8, "higher_paths_tops_eV": [1.31, 1.43]}, "structures": {"about": "Cartesian positions in Å, from r²SCAN+rVV10, of the guest and of 24 of the sheet's atoms about its way.", "cell": [[14.866, 8.583, 0.0], [-14.866, 8.583, 0.0], [0.0, 0.0, 17.0]], "empty": ["Mo 3.28 -1.89 -0.03", "Mo 1.55 0.89 -0.09", "Se 3.20 0.01 1.62", "Se 3.30 0.01 -1.68", "Mo -1.55 0.89 -0.10", "O 0.00 0.00 0.93", "Se 0.00 0.00 -1.90", "Se -1.61 2.77 1.62", "Se -1.66 2.85 -1.68", "Se 1.61 2.77 1.62", "Se 1.66 2.85 -1.68", "Mo -1.63 -4.75 0.00", "Se 0.00 -5.70 1.67", "Se 0.00 -5.73 -1.65", "Mo -3.28 -1.90 -0.03", "Se -1.59 -2.78 1.62", "Se -1.64 -2.86 -1.68", "Mo 1.63 -4.75 0.00", "Mo 0.00 -1.78 -0.10", "Se 1.59 -2.78 1.62", "Se 1.64 -2.86 -1.68", "Se -4.92 -2.84 1.66", "Se -3.20 0.01 1.62", "Se -3.30 0.01 -1.68"], "landing_from_above": ["Ti -0.78 -1.10 2.20", "Mo 3.27 -1.88 -0.07", "Mo 1.63 0.97 -0.18", "Se 3.22 0.03 1.56", "Se 3.34 0.01 -1.76", "Mo -1.51 0.96 -0.12", "O 0.10 0.09 0.89", "Se 0.03 0.12 -1.98", "Se -1.58 2.82 1.60", "Se -1.68 2.88 -1.72", "Se 1.64 2.81 1.55", "Se 1.69 2.92 -1.76", "Mo -1.66 -4.80 0.09", "Se 0.01 -5.74 1.72", "Se -0.02 -5.71 -1.60", "Mo -3.27 -1.97 0.11", "Se -1.94 -3.17 2.10", "Se -1.65 -2.87 -1.59", "Mo 1.61 -4.74 0.05", "Mo 0.05 -1.66 -0.25", "Se 1.51 -2.68 1.60", "Se 1.66 -2.91 -1.73", "Se -4.99 -2.89 1.72", "Se -3.11 -0.01 1.73", "Se -3.28 -0.05 -1.59"], "landing_from_below": ["Ti -0.01 -2.02 -3.28", "Mo 3.31 -1.87 -0.04", "Mo 1.56 0.91 -0.11", "Se 3.20 0.01 1.62", "Se 3.32 0.03 -1.70", "Mo -1.57 0.90 -0.11", "O -0.01 0.00 0.86", "Se 0.02 0.13 -2.06", "Se -1.61 2.76 1.62", "Se -1.67 2.87 -1.68", "Se 1.61 2.76 1.62", "Se 1.68 2.88 -1.69", "Mo -1.63 -4.78 -0.01", "Se 0.00 -5.71 1.67", "Se 0.00 -5.76 -1.66", "Mo -3.30 -1.86 -0.04", "Se -1.58 -2.77 1.56", "Se -1.74 -2.94 -1.78", "Mo 1.63 -4.79 -0.01", "Mo 0.00 -1.78 -0.15", "Se 1.58 -2.77 1.57", "Se 1.69 -2.89 -1.69", "Se -4.91 -2.83 1.66", "Se -3.20 0.01 1.61", "Se -3.32 0.03 -1.71"], "deepest_minimum": ["Ti -0.91 0.50 2.06", "Mo 3.32 -1.92 -0.02", "Mo 1.65 0.86 0.03", "Se 3.34 -0.04 1.66", "Se 3.29 0.01 -1.66", "Mo -1.88 1.14 -0.18", "O 0.52 -0.32 1.37", "Se -0.09 0.03 -1.61", "Se -1.67 2.92 1.66", "Se -1.65 3.02 -1.78", "Se 1.59 2.78 1.68", "Se 1.64 2.80 -1.61", "Mo -1.63 -4.74 0.04", "Se 0.02 -5.72 1.68", "Se -0.01 -5.71 -1.64", "Mo -3.30 -1.92 0.02", "Se -1.60 -2.80 1.70", "Se -1.61 -2.84 -1.61", "Mo 1.67 -4.78 0.00", "Mo 0.08 -1.90 0.03", "Se 1.71 -2.90 1.67", "Se 1.65 -2.87 -1.66", "Se -4.97 -2.86 1.67", "Se -3.36 -0.01 1.69", "Se -3.39 -0.07 -1.74"], "top_of_the_path": ["Ti -0.60 -2.31 -0.99", "Mo 3.56 -2.11 0.14", "Mo 1.52 1.34 0.00", "Se 3.18 0.02 1.71", "Se 3.16 -0.06 -1.46", "Mo -1.58 0.95 -0.08", "O 0.05 0.30 1.05", "Se -0.01 0.04 -1.89", "Se -1.63 2.80 1.64", "Se -1.66 2.90 -1.66", "Se 1.59 3.01 1.79", "Se 1.66 3.06 -1.73", "Mo -1.73 -4.86 -0.23", "Se -0.11 -5.70 1.56", "Se 0.04 -5.79 -1.74", "Mo -3.40 -1.92 -0.26", "Se -1.55 -2.78 1.21", "Se -2.22 -3.19 -2.39", "Mo 1.64 -4.85 0.01", "Mo 1.23 -1.08 0.12", "Se 1.73 -2.95 1.77", "Se 1.79 -2.93 -1.65", "Se -4.90 -2.86 1.55", "Se -3.22 -0.09 1.51", "Se -3.31 0.09 -1.76"]}, "run_times": ["relaxation with r²SCAN+rVV10 in our DFT code (3 atoms): 7 s on 8 vCPUs (AMD EPYC).", "starting structures, relaxed by the learned potential PET-MAD-S 1.6 (81 atoms): 52 s on 4 vCPUs (AMD EPYC).", "r²SCAN+rVV10 relaxations in our DFT code, with searches for lower electronic states, 24 runs (81 to 82 atoms): 172 to 2,154 s each on 16 vCPUs (AMD EPYC, Intel Xeon).", "a search for resting places and paths, by the learned potential PET-MAD-S 1.6 (82 atoms): 1,758 s on 8 vCPUs (AMD EPYC).", "r²SCAN+rVV10 climbing elastic band in our DFT code, with a search for lower electronic states at its top, 14 runs (82 atoms): 631 to 4,871 s each on 16 vCPUs (AMD EPYC, Intel Xeon).", "single points in our DFT code, with searches for lower electronic states, by r²SCAN+rVV10, rev-vdW-DF2, RPBE, 6 runs (1 to 82 atoms): 559 to 6,742 s each on 16 vCPUs (AMD EPYC, Intel Xeon).", "HSE06+rVV10 single point in our DFT code, started from r²SCAN+rVV10's, with searches for lower electronic states, 3 runs (82 atoms): 5,542 to 10,691 s each on 16 vCPUs (Intel Xeon).", "HSE06+rVV10 single point in our DFT code, started from r²SCAN+rVV10's, with searches for lower electronic states (82 atoms): 99 s on one H100.", "single points in our DFT code, with searches for lower electronic states, by r²SCAN+rVV10 (81 atoms): 1,759 s on 16 vCPUs (Intel Xeon).", "HSE06+rVV10 single point in our DFT code, started from r²SCAN+rVV10's, with searches for lower electronic states, 2 runs (1 to 81 atoms): 30 to 54 s each on one H200.", "r²SCAN+rVV10 single points of the free atom in our DFT code, from 2 starts of its spin, with searches for lower electronic states (1 atoms): 177 s on 8 vCPUs (Intel Xeon).", "rev-vdW-DF2 single points of the free atom in our DFT code, from 2 starts of its spin, with searches for lower electronic states (1 atoms): 237 s on 8 vCPUs (Intel Xeon).", "RPBE single points of the free atom in our DFT code, from 2 starts of its spin, with searches for lower electronic states (1 atoms): 212 s on 8 vCPUs (Intel Xeon).", "HSE06+rVV10 single points of the free atom in our DFT code, from 2 starts of its spin, with searches for lower electronic states (1 atoms): 242 s on 8 vCPUs (AMD EPYC).", "r²SCAN+rVV10 relaxation of the solid metal in our DFT code (2 atoms): 27 s on 8 vCPUs (AMD EPYC)."]}